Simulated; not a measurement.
{"formula": "CaCd2As2", "space_group": "P-3m1", "property": "Seebeck coefficient against doping and temperature", "of": {"carriers": "electrons"}, "method": {"name": "Boltzmann equation at a constant relaxation time, on HSE06's bands with spin–orbit coupling, as our own script fitted them to its levels and r²SCAN's", "program": "The DFT code and BoltzTraP2 26.3.1", "known_error": "In our tests on 16 doped crystals with gaps under 1 eV in r²SCAN, it missed 66 measured coefficients by 20 μV/K in the median, and nine in ten by under 70."}, "notes": ["BoltzTraP2 interpolated the bands from 212 k-points that symmetry leaves distinct, and misses further points near the edges by about 1 meV.", "Each mass is that of one parabolic band with as many electrons and the same conductivity or Seebeck coefficient.", "The values without an axis are for grains of all orientations side by side.", "While one sign of carrier conducts, the coefficient depends on how the relaxation time changes with energy, and not on its length. The second set of values has scattering in proportion to the density of states, which in doped crystals missed measurements by more, nearly always falling short, and sometimes had the wrong sign.", "Doping only moves the Fermi level in the static crystal's bands, which is crude at 10²¹ per cm³. Phonon drag and polarons are left out, and whether the crystal can be so doped or so heated isn't calculated."], "caution": "Some of these results are doubtful; see the notes after them.", "structure": {"cell": {"a": 4.408, "c": 7.197}, "sites": [["Ca", "1a", 0, 0, 0], ["Cd", "2d", "1/3", "2/3", 0.3661], ["As", "2d", "1/3", "2/3", 0.7625]], "relaxed_in": "r²SCAN", "starting_structure": "a measured one from the Crystallography Open Database"}, "values": {"net_doping_per_cm3": [1e+18, 1e+19, 1e+20, 1e+21], "seebeck_coefficient_microvolt_per_K": {"300 K": [-193, -69, -41, null], "600 K": [-296, -142, -79, null], "900 K": [-380, -212, -120, null]}, "seebeck_coefficient_with_scattering_by_density_of_states_microvolt_per_K": {"300 K": [-137, -20, 1, null], "600 K": [-217, -57, -2, null], "900 K": [-277, -101, -8, null]}, "seebeck_coefficient_by_axis_microvolt_per_K": {"a": {"300 K": [-195, -73, -42, null], "600 K": [-302, -148, -80, null], "900 K": [-388, -219, -119, null]}, "c": {"300 K": [-185, -51, -30, null], "600 K": [-271, -106, -74, null], "900 K": [-336, -168, -121, null]}}, "conductivity_over_relaxation_time_1e18_per_ohm_m_s": {"300 K": [0.29, 2.3, 15, null], "600 K": [0.25, 2.1, 14, null], "900 K": [0.21, 1.9, 13, null]}, "conductivity_over_relaxation_time_by_axis_1e18_per_ohm_m_s": {"a": {"300 K": [0.34, 2.8, 20, null], "600 K": [0.3, 2.7, 20, null], "900 K": [0.26, 2.4, 18, null]}, "c": {"300 K": [0.18, 1.2, 3.3, null], "600 K": [0.14, 1.0, 3.6, null], "900 K": [0.1, 0.8, 3.7, null]}}, "undoped_seebeck_coefficient_microvolt_per_K": {"600 K": -492, "900 K": -320}, "undoped_seebeck_coefficient_with_scattering_by_density_of_states_microvolt_per_K": {"600 K": -731, "900 K": -486}, "undoped_seebeck_coefficient_by_axis_microvolt_per_K": {"a": {"600 K": -569, "900 K": -395}, "c": {"600 K": -225, "900 K": -35}}, "undoped_conductivity_over_relaxation_time_1e18_per_ohm_m_s": {"600 K": 0.00054, "900 K": 0.018}, "undoped_conductivity_over_relaxation_time_by_axis_1e18_per_ohm_m_s": {"a": {"600 K": 0.00062, "900 K": 0.021}, "c": {"600 K": 0.00036, "900 K": 0.011}}, "undoped_carriers_of_each_sign_per_cm3": {"600 K": 1700000000000000.0, "900 K": 6.7e+16}, "fermi_level_above_the_conduction_band_bottom_eV": {"300 K": [0.02, 0.16, 0.43, null], "600 K": [-0.04, 0.13, 0.41, null], "900 K": [-0.12, 0.08, 0.38, null]}, "conductivity_mass_in_electron_masses": {"300 K": [0.097, 0.12, 0.19, null], "600 K": [0.11, 0.13, 0.2, null], "900 K": [0.14, 0.15, 0.21, null]}, "seebeck_mass_in_electron_masses": {"300 K": [0.09, 0.11, 0.3, null], "600 K": [0.11, 0.13, 0.3, null], "900 K": [0.14, 0.16, 0.32, null]}, "highest_power_factor_over_relaxation_time_1e10_W_per_m_K2_s": {"300 K": 2.6, "600 K": 9.9, "900 K": 25}, "doping_at_that_power_factor_per_cm3": {"300 K": 1e+20, "600 K": 2e+20, "900 K": 2e+20}, "seebeck_coefficient_at_that_power_factor_microvolt_per_K": {"300 K": -39, "600 K": -68, "900 K": -102}, "with_a_coefficient_of_at_least_100_microvolt_per_K": {"highest_power_factor_over_relaxation_time_1e10_W_per_m_K2_s": {"300 K": 1.2, "600 K": 6.1}, "doping_at_that_power_factor_per_cm3": {"300 K": 3e+18, "600 K": 4e+19}, "seebeck_coefficient_at_that_power_factor_microvolt_per_K": {"300 K": -131, "600 K": -101}}, "gap_of_these_bands_eV": 0.87}, "ground_state": {"method": "r²SCAN", "program": "dft", "energy_above_hull_meV_per_atom": 0, "magnetic_order": "none"}, "notes_on_the_results": {"notes": ["The bands are r²SCAN's, corrected by a fit to HSE06's own levels at 43 k-points. Near the edges the fit misses a point that is left out of it by about 2 meV, on average.", "The bands have a gap of 0.87 eV, against a gap of 0.68 eV in r²SCAN with spin–orbit coupling. HSE06 was made self-consistent on a thin k-mesh, which can widen a narrow gap by about 0.05 eV.", "Within 0.3 eV of their bottom, the conduction bands have minima at Γ (one valley).", "The undoped values hang on the gap, and the coefficient above all on the assumption that electrons and holes have the same relaxation time. At 600 and 900 K they hold only for a perfect crystal, since a real one's defects can outnumber so few carriers. At 300 K the gap is too wide for the sums to give them.", "A null Seebeck coefficient at one doping is where the Fermi level would lie over 0.5 eV beyond the gap, which wasn't calculated.", "The highest power factor is sought among the dopings of 10¹⁷ to 10²¹ per cm³ that give the coefficient the carriers' own sign, and leave the Fermi level within 0.5 eV of the gap. At 600 and 900 K it is still rising at one of those limits. At 300 and 600 K its coefficient is under 100 μV/K in size, so the carriers' own conduction of heat would leave a poor thermoelectric.", "The remaining notes are on the crystal's structure and ground state.", "At its size, the gap in r²SCAN is typically 20 to 40% too narrow, by our tests, and can be under half the real one."]}, "run_times": {"this_property": ["r²SCAN+SOC single point with band energies, 3 runs (5 atoms, 196 k-points): from 11 s (bands at 54 k-points) to 13 s (bands at 71 k-points) on 16 vCPUs (AMD EPYC), summing to 36 s.", "r²SCAN+SOC single point with band energies, 4 runs (5 atoms, 196 k-points): from 15 s (bands at 4 k-points) to 18 s (bands at 20 k-points) on 4 vCPUs (AMD EPYC), summing to 67 s.", "Gaussian-process model of a hybrid's correction to the bands, 3 runs: 1 s each on 4 vCPUs (AMD EPYC), summing to 3 s.", "HSE06+SOC single point with band energies, 2 runs (5 atoms, 48 k-points, light settings): 46 s (bands at 19 k-points) and 53 s (bands at 15 k-points) on 16 vCPUs (AMD EPYC).", "BoltzTraP2, band interpolation and Boltzmann transport (5 atoms, 6 bands, 212 irreducible k-points): 16 s on 4 vCPUs (AMD EPYC).", "BoltzTraP2, band interpolation and search for valleys (5 atoms, 6 bands, 212 irreducible k-points): 14 s on 4 vCPUs (AMD EPYC).", "Together these used 43 vCPU-minutes."]}}